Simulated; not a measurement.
{"formula": "NbNi2P2", "space_group": "P-3m1", "property": "plasma frequency and Fermi velocity", "method": {"name": "r²SCAN", "program": "The DFT code and BoltzTraP2 26.3.1", "known_error": "In our tests on 28 metals, its plasma frequencies missed the measured ones by 13% in the median and were mostly too high, most of all in the magnets Fe and FeSn, at 1.7 and 2.6 times the measured."}, "notes": ["BoltzTraP2 interpolated the bands from 357 irreducible k-points. The sums over the Fermi surface are at 300 K, without spin–orbit coupling. The plasma frequency is Drude's, unscreened. All electrons are taken to have one mean free path λ, which isn't calculated. Correlations that make electrons heavier are left out."], "values": {"plasma_frequency_eV": 4.7, "rms_fermi_velocity_1e5_m_per_s": 4.39, "resistivity_times_mean_free_path_1e-16_ohm_m2": 10.4, "lowest_plasma_frequency_eV": 4.41, "highest_plasma_frequency_eV": 5.24, "resistivity_times_mean_free_path_along_best_axis_1e-16_ohm_m2": 8.88, "resistivity_times_mean_free_path_along_worst_axis_1e-16_ohm_m2": 11.4}, "structure": {"cell": {"a": 3.651, "c": 5.835}, "sites": [["Nb", "1a", 0, 0, 0], ["Ni", "2d", "1/3", "2/3", 0.3521], ["P", "2d", "1/3", "2/3", 0.7379]], "relaxed_in": "r²SCAN", "starting_structure": "a calculated one from the Alexandria database"}, "ground_state": {"method": "r²SCAN", "program": "dft", "energy_above_hull_meV_per_atom": 6, "magnetic_order": "none"}, "notes_on_the_results": {"notes": ["The plasma frequency is 4.41 eV in the ab plane and 5.24 along c, with a root mean square of 4.70. On their own k-mesh, these sums have 0.59 states per eV and atom at the Fermi level.", "The resistivity times λ is 11.4 × 10⁻¹⁶ Ω m² in the ab plane and 8.88 along c, with a harmonic mean of 10.4."]}, "run_times": {"this_property": ["r²SCAN single point with band energies, 3 runs (5 atoms, 847 k-points): from 9 s (bands at 147 k-points) to 14 s (bands at 320 k-points) on 4 vCPUs (AMD EPYC), summing to 33 s.", "BoltzTraP2, band interpolation and Boltzmann transport, 2 runs (5 atoms, 3 bands): 4 s (147 irreducible k-points) and 5 s (357 irreducible k-points) on 4 vCPUs (AMD EPYC).", "Together these used 2.8 vCPU-minutes."]}}